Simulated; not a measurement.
{"formula": "PdCu3Ga3", "space_group": "P6_3/m", "property": "optical response and colour of a metal", "method": {"name": "r²SCAN", "program": "dft", "known_error": "In our tests on 21 metals, its reflectance near 633 nm missed the measured one by 4 percentage points in the median, but by 19 to 28 in copper, TiN and AuAl₂, and in an earlier test by 38 in VN."}, "notes": ["The spectrum is that of independent particles, without local fields or spin–orbit coupling. The free electrons' damping isn't calculated, but taken as 0.1 eV. The transitions between bands are smeared by 0.1 eV, and their lifetimes, which would smooth peaks and dips, are left out.", "A reflectance is a flat surface's at normal incidence, and the colour is that of its mirror reflection in daylight. They and ε are means over polarisations. The film is free-standing and has that mean ε, and the sunlight is AM1.5G. The sphere is far smaller than the wavelength, and a value for a range is a mean over photon energy. The dip is the lowest clear local minimum from 390 to 750 nm, and its place is only rough.", "r²SCAN puts the filled d bands of Cu too high, so any transitions from them begin too low, in a true metal by some tenths of an eV.", "The lowest plasmon is taken as the first energy at which ε₁ rises through zero with an ε₂ under 2, or under 5 if that zero is sharp. The strongest peak of energy loss can lie far higher. Over 8 eV ε₁ often grazes zero, so the plasmon can be many eV wide, and another zero could have counted. Its energy hasn't been tested against measurement."], "structure": {"cell": {"a": 7.229, "c": 4.166}, "sites": [["Pd", "2c", "1/3", "2/3", 0.25], ["Cu", "6h", 0.0456, 0.2251, 0.25], ["Ga", "6h", 0.4444, 0.3597, 0.25]], "relaxed_in": "r²SCAN", "starting_structure": "a calculated one from the Alexandria database"}, "values": {"unscreened_plasma_energy_of_free_electrons_eV": 6.47, "least_unscreened_plasma_energy_over_polarisations_eV": 5.8, "polarisation_of_plasmon_and_onset": "along c", "lowest_plasmon_eV": 15.35, "interband_onset_eV": null, "reflectance_percent": {"450 nm": 61, "550 nm": 57, "633 nm": 55, "650 nm": 56}, "permittivity_at_633_nm": {"ε1": -2.8, "ε2": 18}, "dip_in_reflectance": {"wavelength_nm": 620, "reflectance_percent": 55}, "interband_ε2": {"0.5 eV": 87, "0.75 eV": 42, "1 eV": 24, "1.25 eV": 18, "1.5 eV": 16, "2 eV": 18, "3 eV": 15, "5 eV": 7.7}, "plasmonic_quality_−ε1/ε2_at_633_nm": 0.15, "colour_CIELAB": {"L*": 80, "a*": 0, "b*": -3, "C*": 3}, "sunlight_absorbed_by_an_opaque_piece_percent": 32, "daylight_through_a_10_nm_film_percent": 22, "width_of_hyperbolic_range_eV": 0.0, "absorption_of_a_small_sphere_in_water_um2_per_um3": {"400 to 700 nm": 14, "700 to 1350 nm": 5.0}, "mean_interband_ε2_from_800_to_2500_nm": 32}, "ground_state": {"method": "r²SCAN", "program": "dft", "energy_above_hull_meV_per_atom": 61, "magnetic_order": "none"}, "notes_on_the_results": {"notes": ["The free electrons' plasma energy is 6.47 eV (5.8 across c and 7.6 along c). The plasmon is given for light polarised along c, where the crystal conducts best. With the transitions between bands, the lowest plasmon lies at 15.35 eV, where that polarisation's ε₁ rises through zero and ε₂, with the free electrons' part, is 0.90.", "Up to 8 eV, the mean ε₂ of the transitions between bands has a local peak of 20 at 2.3 eV. For light polarised along c, the ε₂ of the transitions between bands is already over 1 at 0.3 eV, the lowest energy that is looked at, so no onset is given. A clear window, in which it stays under 1 just above the plasmon, is looked for only where the plasmon lies under 5 eV.", "At 633 nm, depending on the polarisation, it reflects 56% across c and 53% along c, a contrast of 4 points by the unrounded values.", "The absorption of a small sphere of it in water has no strong, clear peak between 0.5 and 5 eV, but rises to 66 μm² per μm³ by 5 eV. The sphere's plasmon needs ε₁ near −3.5 and a small ε₂."]}, "run_times": {"this_property": ["r²SCAN single point with independent-particle optics (14 atoms, 396 k-points, 185 bands, k·p interpolation between the k-points): 4.8 min on 4 vCPUs (Intel Xeon)."]}}